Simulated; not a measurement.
{"formula": "Ag2InGaTe4", "space_group": "I-42m", "property": "surface energy and band edges", "of": {"face": "(1 0 2)", "termination": "Ag2InGaTe4, with Ag2InGaTe4 at 2.25 Å beneath it as cut"}, "method": {"name": "r²SCAN+rVV10 on a slab, with HSE06 for the band edges that are marked so", "program": "dft", "known_error": "In our tests on ten faces, ionisation energies were on average 0.4 eV off in HSE06 and 0.8 in r²SCAN, and up to 1.1 and 1.7 too low (MgO), and seven faces' affinities 0.3 and 0.4 eV off on average, and up to 0.9 and 1.2; the surface energy is untested."}, "notes": ["The cut breaks 3.5 Ag–Te (2.75 Å), 1.8 Ga–Te (2.64 Å) and 1.8 In–Te (2.82 Å) bonds per nm², for the two new faces together.", "The slab is bare and stoichiometric. A learned potential (PET-OMat) chose its cut and starting positions, from which r²SCAN+rVV10 relaxed it, with its middle held. A reconstruction may have been missed.", "The remaining notes are on the crystal's structure and ground state.", "r²SCAN+rVV10 puts Cu's and Ag's filled d levels too high, so such a compound's gap is typically 0.6 to 1.1 eV too narrow, and can close.", "With spin–orbit coupling a gap in r²SCAN+rVV10 is usually too narrow, so it needn't be nearer the real one than the gap without."], "caution": "Some of these results are doubtful; see the notes after them.", "values": {"surface_energy_J_per_m2": 0.38, "ionisation_energy_eV": 5.03, "electron_affinity_eV": 4.82, "ionisation_energy_hse06_eV": 5.31, "electron_affinity_hse06_eV": 4.66, "gap_at_face_eV": 0.2, "tensile_surface_stress_averaged_over_directions_N_per_m": 0.5, "outer_atoms_move_out_from_slab_middle_A": {"Te": {"least": 0.02, "greatest": 0.47}, "Ag": -0.66, "Ga": -0.67, "In": -0.72}}, "structure": {"cell": {"a": 6.249, "c": 12.999}, "sites": [["Ag", "4d", 0, 0.5, 0.25], ["In", "2a", 0, 0, 0], ["Ga", "2b", 0, 0, 0.5], ["Te", "8i", 0.2372, 0.2372, 0.3763]], "relaxed_in": "r²SCAN+rVV10", "starting_structure": "a calculated one from the Alexandria database", "slab": {"atoms": 64, "thickness_A": 18.0, "surface_cell": {"a": 6.25, "b": 18.03, "gamma": 90.0}}}, "ground_state": {"method": "r²SCAN+rVV10", "program": "dft", "energy_above_hull_meV_per_atom": 18, "magnetic_order": "none"}, "notes_on_the_results": {"notes": ["The values leave out spin–orbit coupling, which takes the crystal's gap from 0.20 to 0.00 eV, and can move both band edges. If it inverts the bands, the real face may have states that cross the gap.", "The remaining notes are on the crystal's structure and ground state.", "Another structure of this formula, one from the Materials Project in space group I-4, lies 17 meV per atom below the crystal."]}, "run_times": {"this_property": ["The learned potential PET-OMat, first guess at the structure, which DFT may not use (8 atoms): 16 s on 4 vCPUs (Intel Xeon).", "The learned potential PET-OMat, screening and relaxations of candidate slabs, 3 runs (at most 128 atoms): from 46 s (1 face) to 3.3 min (13 faces) on 16 vCPUs (AMD EPYC), summing to 4.8 min.", "r²SCAN+rVV10 relaxation in a fixed cell, 6 runs (cell with vacuum): from 31 s (16 atoms, 16 k-points, 6 steps) to 9.7 min (80 atoms, 6 k-points, 17 steps) on 16 vCPUs (Intel Xeon), summing to 19 min.", "r²SCAN+rVV10 single point, 5 runs: from 12 s (16 atoms, 9 k-points, cell with vacuum) to 43 s (8 atoms, 150 k-points) on 4 vCPUs, summing to 1.9 min.", "r²SCAN+rVV10 single point, 13 runs: from 24 s (40 atoms, 3 k-points, cell with vacuum) to 7.1 min (80 atoms, 28 k-points, cell with vacuum) on 16 vCPUs (Intel Xeon), summing to 28 min.", "r²SCAN+rVV10 single point with band energies, 3 runs (cell with vacuum): from 63 s (24 atoms, 25 k-points, bands at 16 k-points) to 7.4 min (80 atoms, 8 k-points, bands at 17 k-points) on 16 vCPUs (Intel Xeon), summing to 12 min.", "r²SCAN+rVV10 single point with band energies (8 atoms, 75 k-points, bands at 1 k-point): 13 s on 4 vCPUs (Intel Xeon).", "HSE06 single point with band energies (8 atoms, 75 k-points, bands at 2 k-points): 29 s on 16 vCPUs (Intel Xeon).", "HSE06 single point (8 atoms, 75 k-points): 99 s on 16 vCPUs (Intel Xeon).", "HSE06 single point with band energies (8 atoms, 75 k-points, bands at 3 k-points): 41 s on 16 vCPUs (Intel Xeon).", "HSE06 single point, 2 runs (cell with vacuum): 68 s (16 atoms, 9 k-points) and 4.1 min (40 atoms, 3 k-points) on 16 vCPUs (Intel Xeon).", "Together these used 19 vCPU-hours.", "These runs were for 4 cuts of its faces together."]}}